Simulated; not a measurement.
{"formula": "Mg3Al", "space_group": "I4/mmm", "property": "plasma frequency and Fermi velocity", "method": {"name": "r²SCAN", "program": "The DFT code and BoltzTraP2 26.3.1", "known_error": "In our tests on 28 metals, its plasma frequencies missed the measured ones by 13% in the median and were mostly too high, most of all in the magnets Fe and FeSn, at 1.7 and 2.6 times the measured."}, "notes": ["BoltzTraP2 interpolated the bands from 1590 irreducible k-points. The sums over the Fermi surface are at 300 K, without spin–orbit coupling. The plasma frequency is Drude's, unscreened. All electrons are taken to have one mean free path λ, which isn't calculated. Correlations that make electrons heavier are left out."], "caution": "The crystal's structure or ground state is in some doubt; see the notes after the results.", "structure": {"cell": {"a": 4.363, "c": 8.698}, "sites": [["Mg", "2a", 0, 0, 0], ["Mg", "4d", 0, 0.5, 0.25], ["Al", "2b", 0, 0, 0.5]], "relaxed_in": "r²SCAN", "starting_structure": "a calculated one from the Alexandria database"}, "values": {"plasma_frequency_eV": 7.98, "rms_fermi_velocity_1e5_m_per_s": 11.6, "resistivity_times_mean_free_path_1e-16_ohm_m2": 9.27, "lowest_plasma_frequency_eV": 7.94, "highest_plasma_frequency_eV": 8.04, "resistivity_times_mean_free_path_along_best_axis_1e-16_ohm_m2": 9.21, "resistivity_times_mean_free_path_along_worst_axis_1e-16_ohm_m2": 9.38}, "ground_state": {"method": "r²SCAN", "program": "dft", "energy_above_hull_meV_per_atom": 34, "magnetic_order": "none"}, "notes_on_the_results": {"notes": ["The plasma frequency is 7.94 eV in the ab plane and 8.04 along c, with a root mean square of 7.98. On their own k-mesh, these sums have 0.38 states per eV and atom at the Fermi level.", "The resistivity times λ is 9.21 × 10⁻¹⁶ Ω m² in the ab plane and 9.38 along c, with a harmonic mean of 9.27.", "The remaining notes are on the crystal's structure and ground state.", "Another structure of this formula, one from the Materials Project in space group P6_3/mmc, lies 15 meV per atom below the crystal."]}, "run_times": {"this_property": ["r²SCAN single point with band energies, 4 runs (4 atoms, 600 k-points): from 6 s (bands at 320 k-points) to 13 s (bands at 89 k-points) on 4 vCPUs, summing to 37 s.", "r²SCAN single point with band energies (4 atoms, 600 k-points, bands at 1,590 k-points): 5 s on 16 vCPUs (AMD EPYC).", "BoltzTraP2, band interpolation and Boltzmann transport, 3 runs (4 atoms, 5 bands): from 9 s (89 irreducible k-points) to 23 s (1,590 irreducible k-points) on 4 vCPUs (AMD EPYC), summing to 42 s.", "Together these used 6.6 vCPU-minutes."]}}